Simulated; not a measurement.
{"material": "Hf0.5Zr0.5O2 with Mg on 3.12% of the cation sites and compensating vacancies on 1.56% of the O sites, as a (111) film at +3% biaxial strain", "wanted": "its permittivity, stiffness and piezoelectric constants", "series": ["Hf0.5Zr0.5O2 with 1 X on cation sites and 1 anion vacancy, in a cell of 32 formula units, as a (111) film at +3% strain: the element X changes", "Hf0.5Zr0.5O2 with 1 Mg on cation sites and 1 anion vacancy, in a cell of 32 formula units, as a (111) film: the strain changes", "Fluorite oxides with 1 Mg on cation sites and 1 anion vacancy, in a cell of 32 formula units, as a (111) film at +3% strain: the host changes"], "method": "Plane-wave PAW DFT in our DFT code, at 0 K, in a neutral periodic cell of 32 formula units, Zr16Hf15MgO63, with a smooth cutoff centred at 570 eV (510 in HSE06). Structures were searched with the learned potential PET-MAD, and relaxed on the forces of r²SCAN+rVV10. The cations are in one fixed quasi-random arrangement. Vacancies and guest anions are on the lowest sites that a search of each stress-free phase found. The search for the tetragonal phase leans against forms in which Hf and Zr lose their eighth bond, so such a form can lie lower. The film is a bulk cell with no surfaces, whose plane is held at this strain from the same composition's stress-free polar phase (positive is tensile). It can stretch and shear out of that plane. The other phases are clamped to that plane, each in the lowest of the orientations that fit it best. One that wasn't found may last in an orientation that fits less well. Values in r²SCAN, PBEsol and LDA are each relaxed again in that functional, on its own lattice. Gaps are between the last filled and the first empty level on four k-points that include Γ, after a search for lower electronic states, and HSE06's are on the r²SCAN+rVV10 structures. Optical permittivities and Born charges are by perturbation theory, on k-points that our DFT code refines. The ions' harmonic response, the stiffness and the Berry phases are by finite differences on the k-point (¼, ¼, ¼).", "definitions": "Permittivities are relative and at fixed strain, stiffnesses are at fixed field, and piezoelectric constants are the proper ones. All are those of one domain, with no part from moving walls, hopping defects or a change of phase. Axes 1, 2 and 3 are x, y and z, which lie along or near each cell's a, b and c. In the polar phase a is the long axis, and c points along the polarisation as counted from the fluorite structure. The tetragonal phase has a cell like the fluorite's, and its fourfold axis is that of its largest shift, which is usually a. d33f is along the normal of the film, with the plane across it clamped. A mean is a third of the trace. Stiffnesses are the slopes of the stress in the strained state, and C13 is that of σ3. The effective polar frequency is that at which one vibration with all the Born charges' strength would give the ions' part of the permittivity. The shifts are means along axis 3, for a field or a strain along it, and linearity is tested only there. Coordinations are Hoppe's effective ones.", "known_errors": ["Mean errors of r²SCAN+rVV10 against measurements at room temperature, with marks that were set beforehand: monoclinic and polar fluorites' static permittivity, 17% on 4 values (mark 25%); bulk yttria-stabilised zirconia's static permittivity, 21% on 4 values (mark 20%) and 44% on 1 change with doping, which misses; doped tetragonal and cubic films' static permittivity, 41% on 6 values (mark 25%), which misses; yttria-stabilised zirconia's optical permittivity, 9% on 1 value (mark 10%).", "For HfO2 and its alloys alone, the sizes were off by these amounts: static permittivity −31 to +145% (8 values).", "For ZrO2 and its alloys alone, the sizes were off by these amounts: static permittivity −11 to +27% (6 values); optical permittivity +9% (1 value).", "Laboratories differ by up to about half on these permittivities. Stiffnesses, piezoelectric constants, strained films and uncompensated vacancies weren't checked against measurements.", "Against denser k-meshes, in one or two doped cells, the semilocal permittivities, stiffnesses and e33 moved by 0.2% at most, and the shears' e by under 2%, but the one k-point splits tetragonal HfO2's two equal principal values by up to 6%.", "In 16 polar cells VASP, along our DFT code's patterns of shifts, differed on average by 2.9% in the ions' part of ε33, 3.7% in e33 and 0.6% in C33.", "In 3 doped hafnias, the standard deviation between two or three quasi-random arrangements was 0 to 2% in the monoclinic phase's mean static permittivity, 1 to 5% in the polar one's, 18 to 39% in the tetragonal one's and 7 to 43% in e33.", "In 5 doped zirconias, the standard deviation between two or three quasi-random arrangements was 0 to 1% in the monoclinic phase's mean static permittivity, 1 to 10% in the polar one's, 2 to 7% in the tetragonal one's and 3 to 32% in e33."], "doubts": ["Some of these results are doubtful; see the notes after them."], "phases": {"polar orthorhombic (Pca2₁)": {"mean_static_permittivity": {"r²SCAN+rVV10": 28.1, "r²SCAN": 29.5, "PBEsol": 30.0, "LDA": 27.9}, "static_permittivity_normal_to_the_film": {"r²SCAN+rVV10": 26.4, "r²SCAN": 26.8, "PBEsol": 28.5, "LDA": 26.9}, "static_permittivity_11_22_33": {"r²SCAN+rVV10": [21.5, 30.6, 32.2], "r²SCAN": [21.5, 32.3, 34.8], "PBEsol": [23.0, 33.3, 33.9], "LDA": [22.0, 30.8, 30.8]}, "mean_optical_permittivity": {"r²SCAN+rVV10": 4.81, "r²SCAN": 4.77, "PBEsol": 5.23, "LDA": 5.24}, "e33_C_per_m2": {"r²SCAN+rVV10": -1.32, "r²SCAN": -1.75, "PBEsol": -1.24, "LDA": -1.13}, "e31_C_per_m2": {"r²SCAN+rVV10": -2.85, "r²SCAN": -4.08, "PBEsol": -2.65, "LDA": -1.73}, "e32_C_per_m2": {"r²SCAN+rVV10": -2.0, "r²SCAN": -2.41, "PBEsol": -1.94, "LDA": -1.64}, "e15_C_per_m2": {"r²SCAN+rVV10": -0.39, "r²SCAN": -0.54, "PBEsol": -0.38, "LDA": -0.26}, "e24_C_per_m2": {"r²SCAN+rVV10": 0.84, "r²SCAN": 0.72, "PBEsol": 0.93, "LDA": 0.97}, "d33f_pm_per_V": {"r²SCAN+rVV10": 3.42, "r²SCAN": 2.18, "PBEsol": 5.06, "LDA": 4.28}, "C11_C22_C33_GPa": {"r²SCAN+rVV10": [222, 360, 367], "r²SCAN": [150, 343, 349], "PBEsol": [214, 345, 352], "LDA": [290, 374, 380]}, "C23_C13_C12_GPa": {"r²SCAN+rVV10": [104, 50, 72], "r²SCAN": [91, 17, 39], "PBEsol": [102, 52, 72], "LDA": [117, 85, 105]}, "C44_C55_C66_GPa": {"r²SCAN+rVV10": [70, 42, 85], "r²SCAN": [67, 26, 78], "PBEsol": [64, 36, 78], "LDA": [71, 49, 90]}, "gap_eV": {"r²SCAN+rVV10": 4.12, "r²SCAN": 4.18, "PBEsol": 3.68, "LDA": 3.69, "HSE06": 5.27}, "lattice_constants_A": {"r²SCAN+rVV10": [5.313, 5.106, 5.116], "r²SCAN": [5.338, 5.117, 5.13], "PBEsol": [5.303, 5.1, 5.108], "LDA": [5.247, 5.063, 5.065]}, "what_explains_them_in_r²SCAN+rVV10": {"angles_deg": [92.2, 92.2, 91.9], "volume_per_cation_site_A3": 34.62, "density_g_per_cm3": 7.748, "by_element": {"Mg": {"coordination": 5.2, "bond_A": 2.121, "bader_charge_e": 1.77, "mean_born_charge_e": 2.26, "shift_against_O_pm_per_MV_per_cm": 1.39, "shift_against_O_pm_per_percent_of_strain": -2.52}, "Hf": {"coordination": 6.5, "bond_A": 2.138, "bader_charge_e": 2.73, "mean_born_charge_e": 5.21, "shift_against_O_pm_per_MV_per_cm": 1.12, "shift_against_O_pm_per_percent_of_strain": -0.98}, "Zr": {"coordination": 6.4, "bond_A": 2.151, "bader_charge_e": 2.69, "mean_born_charge_e": 5.29, "shift_against_O_pm_per_MV_per_cm": 1.26, "shift_against_O_pm_per_percent_of_strain": -0.96}, "O": {"coordination": 3.3, "bond_A": 2.145, "bader_charge_e": -1.36, "mean_born_charge_e": -2.62}}, "mean_stress_in_the_plane_GPa": 8.8, "anions'_mean_polar_shift_A": 0.23, "vacancies'_and_guest_anions'_sites": [{"what": "anion vacancy", "bonded_sites": ["Hf", "Mg", "Zr"], "nearest_dopant_A": 2.0}], "effective_polar_frequency_per_cm": 265, "ions'_part_of_the_permittivity_33": {"linear": 27.4, "between fields of ±1 MV/cm": 27.5}, "with_the_ions_clamped": {"e33_C_per_m2": 0.56, "C33_GPa": 414}, "ions'_part_of_e33_C_per_m2": {"linear": -1.89, "between strains of ±0.5%": -1.89}}}, "tetragonal (P4₂/nmc)": {"orientation": "It has its fourfold axis at about 55° to the film's normal.", "mean_static_permittivity": {"r²SCAN+rVV10": 30.0, "r²SCAN": 37.5, "PBEsol": 32.3, "LDA": 28.5}, "static_permittivity_normal_to_the_film": {"r²SCAN+rVV10": 24.5, "r²SCAN": 29.4, "PBEsol": 25.9, "LDA": 23.5}, "static_permittivity's_principal_values": {"r²SCAN+rVV10": [19.5, 31.0, 39.5], "r²SCAN": [19.3, 37.3, 55.9], "PBEsol": [20.7, 33.0, 43.3], "LDA": [20.5, 29.1, 36.0]}, "mean_optical_permittivity": {"r²SCAN+rVV10": 4.8, "r²SCAN": 4.76, "PBEsol": 5.21, "LDA": 5.23}, "gap_eV": {"r²SCAN+rVV10": 4.46, "r²SCAN": 4.49, "PBEsol": 3.94, "LDA": 3.93, "HSE06": 5.61}, "lattice_constants_A": {"r²SCAN+rVV10": [5.238, 5.118, 5.103], "r²SCAN": [5.256, 5.132, 5.115], "PBEsol": [5.225, 5.113, 5.096], "LDA": [5.173, 5.071, 5.058]}, "share_of_Hf_and_Zr_with_eight_bonds_of_those_that_vacancies_allow": {"r²SCAN+rVV10": 0.29, "r²SCAN": 0.22, "PBEsol": 0.33, "LDA": 0.29}, "what_explains_them_in_r²SCAN+rVV10": {"angles_deg": [92.2, 93.2, 92.6], "volume_per_cation_site_A3": 34.08, "density_g_per_cm3": 7.87, "by_element": {"Mg": {"coordination": 4.6, "bond_A": 2.051, "bader_charge_e": 1.77, "mean_born_charge_e": 2.25, "shift_against_O_pm_per_MV_per_cm": 1.89}, "Hf": {"coordination": 6.4, "bond_A": 2.129, "bader_charge_e": 2.73, "mean_born_charge_e": 5.18, "shift_against_O_pm_per_MV_per_cm": 1.21}, "Zr": {"coordination": 6.4, "bond_A": 2.144, "bader_charge_e": 2.69, "mean_born_charge_e": 5.29, "shift_against_O_pm_per_MV_per_cm": 1.48}, "O": {"coordination": 3.3, "bond_A": 2.136, "bader_charge_e": -1.36, "mean_born_charge_e": -2.61}}, "mean_stress_in_the_plane_GPa": 4.3, "anions'_mean_tetragonal_shift_along_a_b_c_A": [0.31, 0.02, 0.01], "vacancies'_and_guest_anions'_sites": [{"what": "anion vacancy", "bonded_sites": ["Hf", "Hf", "Mg", "Zr"], "nearest_dopant_A": 2.0}], "effective_polar_frequency_per_cm": 255, "ions'_part_of_the_permittivity_33": {"linear": 30.1, "between fields of ±1 MV/cm": 31.7}}}, "monoclinic (P2₁/c)": {"orientation": "It has its long axis (when stress-free) at about 55° to the film's normal, its twofold axis at about 55° to the film's normal and the normal within its obtuse angle.", "mean_static_permittivity": {"r²SCAN+rVV10": 19.6, "r²SCAN": 20.1, "PBEsol": 20.6, "LDA": 19.5}, "static_permittivity_normal_to_the_film": {"r²SCAN+rVV10": 20.1, "r²SCAN": 20.5, "PBEsol": 21.0, "LDA": 19.9}, "static_permittivity's_principal_values": {"r²SCAN+rVV10": [16.3, 20.6, 22.0], "r²SCAN": [16.4, 21.1, 22.8], "PBEsol": [16.8, 21.7, 23.3], "LDA": [16.1, 20.5, 21.8]}, "mean_optical_permittivity": {"r²SCAN+rVV10": 4.78, "r²SCAN": 4.75, "PBEsol": 5.19, "LDA": 5.2}, "gap_eV": {"r²SCAN+rVV10": 4.17, "r²SCAN": 4.27, "PBEsol": 3.75, "LDA": 3.68, "HSE06": 5.33}, "lattice_constants_A": {"r²SCAN+rVV10": [5.14, 5.339, 4.985], "r²SCAN": [5.161, 5.348, 4.998], "PBEsol": [5.133, 5.336, 4.975], "LDA": [5.083, 5.299, 4.934]}, "what_explains_them_in_r²SCAN+rVV10": {"angles_deg": [91.0, 95.8, 91.2], "volume_per_cation_site_A3": 34.0, "density_g_per_cm3": 7.889, "by_element": {"Mg": {"coordination": 5.8, "bond_A": 2.127, "bader_charge_e": 1.77, "mean_born_charge_e": 2.28, "shift_against_O_pm_per_MV_per_cm": 0.53}, "Hf": {"coordination": 6.7, "bond_A": 2.128, "bader_charge_e": 2.72, "mean_born_charge_e": 5.16, "shift_against_O_pm_per_MV_per_cm": 0.57}, "Zr": {"coordination": 6.6, "bond_A": 2.14, "bader_charge_e": 2.68, "mean_born_charge_e": 5.24, "shift_against_O_pm_per_MV_per_cm": 0.61}, "O": {"coordination": 3.4, "bond_A": 2.132, "bader_charge_e": -1.36, "mean_born_charge_e": -2.59}}, "mean_stress_in_the_plane_GPa": 1.0, "vacancies'_and_guest_anions'_sites": [{"what": "anion vacancy", "bonded_sites": ["Hf", "Mg", "Zr"], "nearest_dopant_A": 2.0}], "effective_polar_frequency_per_cm": 334, "ions'_part_of_the_permittivity_33": {"linear": 16.1, "between fields of ±1 MV/cm": 16.1}}}}, "changes": {"from": "Hf0.5Zr0.5O2 with Mg on 3.12% of the cation sites and compensating vacancies on 1.56% of the O sites, as a (111) film at 0% biaxial strain", "the polar phase's static permittivity normal to the film": {"r²SCAN+rVV10": 3.2, "r²SCAN": 2.9, "PBEsol": 4.0, "LDA": 3.7, "methods_agree_on_the_sign": "yes"}, "the polar phase's e33, in C/m²": {"r²SCAN+rVV10": 0.04, "r²SCAN": -0.52, "PBEsol": 0.05, "LDA": 0.33, "methods_agree_on_the_sign": "no"}, "the polar phase's d33 with its plane clamped, in pm/V": {"r²SCAN+rVV10": 5.24, "r²SCAN": 4.36, "PBEsol": 6.81, "LDA": 5.59, "methods_agree_on_the_sign": "yes"}, "the tetragonal phase's static permittivity normal to the film, with its fourfold axis at about 55° to the film's normal": {"r²SCAN+rVV10": -36.8, "r²SCAN": -47.8, "PBEsol": -38.5, "LDA": -21.4, "methods_agree_on_the_sign": "yes"}}, "r²SCAN+rVV10_structure_of_the_polar_phase": {"cell_A": [[10.622, -0.171, -0.225], [-0.175, 10.207, -0.225], [-0.175, -0.171, 10.229]], "fractional_positions": {"Mg": "0.9717 0.9757 0.9877", "Hf": "0.9842 0.9874 0.5054; 0.0140 0.7596 0.2461; 0.9830 0.4933 0.5027; 0.0132 0.2546 0.7475; 0.7341 0.7587 0.5022; 0.7347 0.2555 0.5027; 0.5159 0.7554 0.7457; 0.5138 0.7566 0.2494; 0.4890 0.4936 0.9981; 0.4819 0.4888 0.4973; 0.5156 0.2577 0.7472; 0.2646 0.9939 0.2537; 0.2340 0.7607 0.0031; 0.2334 0.7576 0.5019; 0.2536 0.2621 0.9901", "Zr": "0.0134 0.7603 0.7524; 0.9858 0.4896 0.9957; 0.0000 0.2607 0.2592; 0.7689 0.9970 0.7533; 0.7735 0.9954 0.2510; 0.7379 0.7605 0.0025; 0.7646 0.4957 0.7506; 0.7668 0.5007 0.2496; 0.7411 0.2568 0.0038; 0.4863 0.9873 0.0015; 0.4837 0.9876 0.5032; 0.5154 0.2550 0.2479; 0.2630 0.9927 0.7570; 0.2654 0.4999 0.7471; 0.2630 0.4948 0.2451; 0.2347 0.2545 0.4993", "O": "0.8563 0.8568 0.8711; 0.8866 0.8597 0.6253; 0.8588 0.8612 0.3775; 0.8859 0.8577 0.1280; 0.9330 0.5952 0.8291; 0.8203 0.5957 0.5751; 0.9330 0.5989 0.3310; 0.8199 0.5966 0.0749; 0.8595 0.3595 0.8741; 0.8882 0.3602 0.6247; 0.8577 0.3596 0.3745; 0.8923 0.3699 0.1274; 0.9307 0.1011 0.8306; 0.8206 0.0963 0.5798; 0.9319 0.0982 0.3434; 0.8498 0.1150 0.0961; 0.6082 0.8911 0.8767; 0.6365 0.8902 0.6266; 0.6088 0.8894 0.3786; 0.6383 0.8959 0.1258; 0.6798 0.6567 0.8229; 0.5714 0.6551 0.5737; 0.6796 0.6589 0.3245; 0.5710 0.6585 0.0782; 0.6117 0.3934 0.8747; 0.6367 0.3904 0.6238; 0.6088 0.3911 0.3767; 0.6413 0.3918 0.1233; 0.6782 0.1559 0.8295; 0.5726 0.1552 0.5785; 0.6813 0.1556 0.3269; 0.5767 0.1536 0.0780; 0.3591 0.8598 0.8774; 0.3858 0.8587 0.6282; 0.3576 0.8588 0.3762; 0.3886 0.8605 0.1274; 0.4342 0.5979 0.8281; 0.3218 0.5963 0.5752; 0.4309 0.5942 0.3251; 0.3182 0.5904 0.0723; 0.3647 0.3631 0.8683; 0.3894 0.3589 0.6215; 0.3546 0.3613 0.3701; 0.3956 0.3619 0.1195; 0.4282 0.1023 0.8348; 0.3189 0.0948 0.5786; 0.4304 0.0970 0.3308; 0.3099 0.0977 0.0802; 0.1128 0.8884 0.8812; 0.1351 0.8925 0.6273; 0.1093 0.8900 0.3806; 0.1411 0.8849 0.1328; 0.1805 0.6559 0.8277; 0.0740 0.6560 0.5787; 0.1822 0.6546 0.3267; 0.0766 0.6471 0.0835; 0.1147 0.3910 0.8754; 0.1374 0.3919 0.6219; 0.1050 0.3945 0.3746; 0.1375 0.3496 0.1224; 0.1766 0.1546 0.8319; 0.0724 0.1552 0.5797; 0.1719 0.1534 0.3192"}}, "notes_on_the_results": {"doubts": ["In every method the tetragonal cell has distorted with the cell's own period, and only 22 to 33% of the Hf and Zr that could have eight bonds keep them. That can halve its permittivity."]}, "run_times": ["one phase's search with PET-MAD, and its r²SCAN+rVV10 relaxations in our DFT code, 6 runs (95 atoms): 523 to 2,620 s each on 4 vCPUs (AMD EPYC).", "one phase's r²SCAN+rVV10 relaxations in our DFT code as a clamped film, with starts and steps from PET-MAD, 3 runs (95 atoms): 198 to 549 s each on 8 vCPUs (AMD EPYC).", "r²SCAN+rVV10 relaxations and responses to fields and strains, for 3 phases, in our DFT code (95 atoms): 3,646 s on 16 vCPUs (Intel Xeon).", "the phases relaxed again in r²SCAN, in our DFT code, with steps from PET-MAD (95 atoms): 245 s on 8 vCPUs (Intel Xeon).", "r²SCAN relaxations and responses to fields and strains, for 3 phases, in our DFT code (95 atoms): 2,188 s on 16 vCPUs (AMD EPYC).", "the phases relaxed again in PBEsol, in our DFT code, with steps from PET-MAD (95 atoms): 191 s on 8 vCPUs (AMD EPYC 9755).", "PBEsol relaxations and responses to fields and strains, for 3 phases, in our DFT code (95 atoms): 1,158 s on 16 vCPUs (AMD EPYC).", "the phases relaxed again in LDA, in our DFT code, with steps from PET-MAD (95 atoms): 363 s on 8 vCPUs (Intel Xeon).", "LDA relaxations and responses to fields and strains, for 3 phases, in our DFT code (95 atoms): 1,101 s on 16 vCPUs (AMD EPYC).", "HSE06 single points in our DFT code, with a search for lower electronic states (95 atoms): 1,413 s on 16 vCPUs (Intel Xeon)."]}